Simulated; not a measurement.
{"series": "recombinative desorption, as the cover of the other sites changes (reaction: F* + H* → HF(g); crystal: Si; face: (001)-2×1; at the two atoms of one dimer (Ge–F and Ge–H))", "what_changes": "the cover of the other sites", "about": "These values are gathered from the members' own records, and the series may have further members that aren't given here. A pair of members is compared in the methods that have both. The methods disagree on it if two put it in opposite orders, each by more than any stated margin, and it's otherwise too close to tell if one is within that margin. Signs are counted likewise. A percentage is null where the mean size is within the margin. Agreement between methods doesn't show that they're right.", "quantities": [{"quantity": "the barrier from the lowest earlier minimum on the surface to the saddle, in eV", "methods_and_checks": [{"for": ["H"], "about": "Plane-wave PAW DFT on slabs in the DFT code, with no zero-point terms. A learned potential proposed the structures, r²SCAN+rVV10 converged them, and any other method is a single point on those. This sort of step missed our check against measurements. Against 6 measured barriers to the desorption of H₂ from Si, Ge and diamond, and of HCl and HBr from Ge, with zero-point terms added and the lowest of our mechanisms for each, r²SCAN+rVV10 was off by 0.33 eV on average (15% of their mean size), and too high in 4. On the same structures the error was 0.34 eV (15%) in HSE06-D3(BJ), 0.43 eV (19%) in rev-vdW-DF2, 0.49 eV (21%) in RPBE. Of 8 differences over 0.3 eV between those cases, r²SCAN+rVV10 had the right sign in 8, and was off by 0.63 eV (39%) on average. Most of the references rest on desorption peaks with an assumed prefactor, and are uncertain by about 15%. The largest misses, on diamond, are each for one mechanism. RPBE has no dispersion term, so can put a state that dispersion binds, as it does a large adsorbed molecule, far too high. The methods' agreement is therefore also counted without it. A value “on a cluster” is a hybrid's on the slab, corrected to the named method on a cluster that is cut from it, and so isn't independent of that hybrid's."}, {"for": ["none"], "about": "Plane-wave PAW DFT on slabs in the DFT code, with no zero-point terms. A learned potential proposed the structures, r²SCAN+rVV10 converged them, and any other method is a single point on those. This sort of step missed our check against measurements. Against 6 measured barriers to the desorption of H₂ from Si, Ge and diamond, and of HCl and HBr from Ge, with zero-point terms added and the lowest of our mechanisms for each, r²SCAN+rVV10 was off by 0.33 eV on average (15% of their mean size), and too high in 4. On the same structures the error was 0.34 eV (15%) in HSE06-D3(BJ), 0.43 eV (19%) in rev-vdW-DF2, 0.49 eV (21%) in RPBE. Of 8 differences over 0.3 eV between those cases, r²SCAN+rVV10 had the right sign in 8, and was off by 0.63 eV (39%) on average. Most of the references rest on desorption peaks with an assumed prefactor, and are uncertain by about 15%. The largest misses, on diamond, are each for one mechanism. RPBE has no dispersion term, so can put a state that dispersion binds, as it does a large adsorbed molecule, far too high. The methods' agreement is therefore also counted without it."}], "members": [{"member": "H", "r²SCAN+rVV10": 1.83, "CCSD(T) on a cluster": 2.03, "HSE06-D3(BJ)": 1.87, "rev-vdW-DF2": 1.61, "RPBE": 1.68, "ωB97M-V": 2.01}, {"member": "none", "r²SCAN+rVV10": 1.71, "HSE06-D3(BJ)": 1.76, "rev-vdW-DF2": 1.51, "RPBE": 1.57}], "agreement": {"margin": 0.03, "all methods but CCSD(T) on a cluster and RPBE": {"on_each_member's_sign": {"agree": 2, "disagree": 0}, "on_each_pair's_order": {"agree": 1, "disagree": 0}}, "all methods": {"on_each_member's_sign": {"agree": 2, "disagree": 0}, "on_each_pair's_order": {"agree": 1, "disagree": 0}}, "HSE06-D3(BJ) against r²SCAN+rVV10": {"on_each_member's_sign": {"agree": 2, "disagree": 0}, "on_each_pair's_order": {"agree": 1, "disagree": 0}, "mean_difference": 0.045, "mean_absolute_difference_as_percent_of_the_mean_size": 2.5, "mean_absolute_difference_in_changes_between_members_as_percent_of_their_mean_size": 8.3}, "rev-vdW-DF2 against r²SCAN+rVV10": {"on_each_member's_sign": {"agree": 2, "disagree": 0}, "on_each_pair's_order": {"agree": 1, "disagree": 0}, "mean_difference": -0.21, "mean_absolute_difference_as_percent_of_the_mean_size": 11.9, "mean_absolute_difference_in_changes_between_members_as_percent_of_their_mean_size": 16.7}, "RPBE against r²SCAN+rVV10": {"on_each_member's_sign": {"agree": 2, "disagree": 0}, "on_each_pair's_order": {"agree": 1, "disagree": 0}, "mean_difference": -0.145, "mean_absolute_difference_as_percent_of_the_mean_size": 8.2, "mean_absolute_difference_in_changes_between_members_as_percent_of_their_mean_size": 8.3}}}, {"quantity": "the largest rise on the whole way from the reactants to the products, any desorption included, in eV", "methods_and_checks": [{"for": ["H"], "about": "Plane-wave PAW DFT on slabs in the DFT code, with no zero-point terms. A learned potential proposed the structures, r²SCAN+rVV10 converged them, and any other method is a single point on those. This sort of step missed our check against measurements. Against 6 measured barriers to the desorption of H₂ from Si, Ge and diamond, and of HCl and HBr from Ge, with zero-point terms added and the lowest of our mechanisms for each, r²SCAN+rVV10 was off by 0.33 eV on average (15% of their mean size), and too high in 4. On the same structures the error was 0.34 eV (15%) in HSE06-D3(BJ), 0.43 eV (19%) in rev-vdW-DF2, 0.49 eV (21%) in RPBE. Of 8 differences over 0.3 eV between those cases, r²SCAN+rVV10 had the right sign in 8, and was off by 0.63 eV (39%) on average. Most of the references rest on desorption peaks with an assumed prefactor, and are uncertain by about 15%. The largest misses, on diamond, are each for one mechanism. RPBE has no dispersion term, so can put a state that dispersion binds, as it does a large adsorbed molecule, far too high. The methods' agreement is therefore also counted without it. A value “on a cluster” is a hybrid's on the slab, corrected to the named method on a cluster that is cut from it, and so isn't independent of that hybrid's."}, {"for": ["none"], "about": "Plane-wave PAW DFT on slabs in the DFT code, with no zero-point terms. A learned potential proposed the structures, r²SCAN+rVV10 converged them, and any other method is a single point on those. This sort of step missed our check against measurements. Against 6 measured barriers to the desorption of H₂ from Si, Ge and diamond, and of HCl and HBr from Ge, with zero-point terms added and the lowest of our mechanisms for each, r²SCAN+rVV10 was off by 0.33 eV on average (15% of their mean size), and too high in 4. On the same structures the error was 0.34 eV (15%) in HSE06-D3(BJ), 0.43 eV (19%) in rev-vdW-DF2, 0.49 eV (21%) in RPBE. Of 8 differences over 0.3 eV between those cases, r²SCAN+rVV10 had the right sign in 8, and was off by 0.63 eV (39%) on average. Most of the references rest on desorption peaks with an assumed prefactor, and are uncertain by about 15%. The largest misses, on diamond, are each for one mechanism. RPBE has no dispersion term, so can put a state that dispersion binds, as it does a large adsorbed molecule, far too high. The methods' agreement is therefore also counted without it."}], "members": [{"member": "H", "r²SCAN+rVV10": 1.89, "CCSD(T) on a cluster": 2.03, "HSE06-D3(BJ)": 1.87, "rev-vdW-DF2": 1.61, "RPBE": 1.68, "ωB97M-V": 2.01}, {"member": "none", "r²SCAN+rVV10": 1.71, "HSE06-D3(BJ)": 1.76, "rev-vdW-DF2": 1.51, "RPBE": 1.57}], "agreement": {"margin": 0.03, "all methods but CCSD(T) on a cluster and RPBE": {"on_each_member's_sign": {"agree": 2, "disagree": 0}, "on_each_pair's_order": {"agree": 1, "disagree": 0}}, "all methods": {"on_each_member's_sign": {"agree": 2, "disagree": 0}, "on_each_pair's_order": {"agree": 1, "disagree": 0}}, "HSE06-D3(BJ) against r²SCAN+rVV10": {"on_each_member's_sign": {"agree": 2, "disagree": 0}, "on_each_pair's_order": {"agree": 1, "disagree": 0}, "mean_difference": 0.015, "mean_absolute_difference_as_percent_of_the_mean_size": 1.9, "mean_absolute_difference_in_changes_between_members_as_percent_of_their_mean_size": 38.9}, "rev-vdW-DF2 against r²SCAN+rVV10": {"on_each_member's_sign": {"agree": 2, "disagree": 0}, "on_each_pair's_order": {"agree": 1, "disagree": 0}, "mean_difference": -0.24, "mean_absolute_difference_as_percent_of_the_mean_size": 13.3, "mean_absolute_difference_in_changes_between_members_as_percent_of_their_mean_size": 44.4}, "RPBE against r²SCAN+rVV10": {"on_each_member's_sign": {"agree": 2, "disagree": 0}, "on_each_pair's_order": {"agree": 1, "disagree": 0}, "mean_difference": -0.175, "mean_absolute_difference_as_percent_of_the_mean_size": 9.7, "mean_absolute_difference_in_changes_between_members_as_percent_of_their_mean_size": 38.9}}}, {"quantity": "the reaction energy, in eV", "methods_and_checks": [{"for": ["H"], "about": "Plane-wave PAW DFT on slabs in the DFT code, with no zero-point terms. A learned potential proposed the structures, r²SCAN+rVV10 converged them, and any other method is a single point on those. This sort of step missed our check against measurements. Against 6 measured barriers to the desorption of H₂ from Si, Ge and diamond, and of HCl and HBr from Ge, with zero-point terms added and the lowest of our mechanisms for each, r²SCAN+rVV10 was off by 0.33 eV on average (15% of their mean size), and too high in 4. On the same structures the error was 0.34 eV (15%) in HSE06-D3(BJ), 0.43 eV (19%) in rev-vdW-DF2, 0.49 eV (21%) in RPBE. Of 8 differences over 0.3 eV between those cases, r²SCAN+rVV10 had the right sign in 8, and was off by 0.63 eV (39%) on average. Most of the references rest on desorption peaks with an assumed prefactor, and are uncertain by about 15%. The largest misses, on diamond, are each for one mechanism. RPBE has no dispersion term, so can put a state that dispersion binds, as it does a large adsorbed molecule, far too high. The methods' agreement is therefore also counted without it. A value “on a cluster” is a hybrid's on the slab, corrected to the named method on a cluster that is cut from it, and so isn't independent of that hybrid's."}, {"for": ["none"], "about": "Plane-wave PAW DFT on slabs in the DFT code, with no zero-point terms. A learned potential proposed the structures, r²SCAN+rVV10 converged them, and any other method is a single point on those. This sort of step missed our check against measurements. Against 6 measured barriers to the desorption of H₂ from Si, Ge and diamond, and of HCl and HBr from Ge, with zero-point terms added and the lowest of our mechanisms for each, r²SCAN+rVV10 was off by 0.33 eV on average (15% of their mean size), and too high in 4. On the same structures the error was 0.34 eV (15%) in HSE06-D3(BJ), 0.43 eV (19%) in rev-vdW-DF2, 0.49 eV (21%) in RPBE. Of 8 differences over 0.3 eV between those cases, r²SCAN+rVV10 had the right sign in 8, and was off by 0.63 eV (39%) on average. Most of the references rest on desorption peaks with an assumed prefactor, and are uncertain by about 15%. The largest misses, on diamond, are each for one mechanism. RPBE has no dispersion term, so can put a state that dispersion binds, as it does a large adsorbed molecule, far too high. The methods' agreement is therefore also counted without it."}], "members": [{"member": "H", "r²SCAN+rVV10": 1.89, "CCSD(T) on a cluster": 1.79, "HSE06-D3(BJ)": 1.72, "rev-vdW-DF2": 1.54, "RPBE": 1.32, "ωB97M-V": 1.93}, {"member": "none", "r²SCAN+rVV10": 1.65, "HSE06-D3(BJ)": 1.45, "rev-vdW-DF2": 1.31, "RPBE": 1.07}], "agreement": {"margin": 0.03, "all methods but CCSD(T) on a cluster and RPBE": {"on_each_member's_sign": {"agree": 2, "disagree": 0}, "on_each_pair's_order": {"agree": 1, "disagree": 0}}, "all methods": {"on_each_member's_sign": {"agree": 2, "disagree": 0}, "on_each_pair's_order": {"agree": 1, "disagree": 0}}, "HSE06-D3(BJ) against r²SCAN+rVV10": {"on_each_member's_sign": {"agree": 2, "disagree": 0}, "on_each_pair's_order": {"agree": 1, "disagree": 0}, "mean_difference": -0.185, "mean_absolute_difference_as_percent_of_the_mean_size": 10.5, "mean_absolute_difference_in_changes_between_members_as_percent_of_their_mean_size": 12.5}, "rev-vdW-DF2 against r²SCAN+rVV10": {"on_each_member's_sign": {"agree": 2, "disagree": 0}, "on_each_pair's_order": {"agree": 1, "disagree": 0}, "mean_difference": -0.345, "mean_absolute_difference_as_percent_of_the_mean_size": 19.5, "mean_absolute_difference_in_changes_between_members_as_percent_of_their_mean_size": 4.2}, "RPBE against r²SCAN+rVV10": {"on_each_member's_sign": {"agree": 2, "disagree": 0}, "on_each_pair's_order": {"agree": 1, "disagree": 0}, "mean_difference": -0.575, "mean_absolute_difference_as_percent_of_the_mean_size": 32.5, "mean_absolute_difference_in_changes_between_members_as_percent_of_their_mean_size": 4.2}}}]}